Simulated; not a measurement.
{"formula": "GdCd4O(BO3)3", "space_group": "Cm", "property": "relaxed structure and ground state", "method": {"name": "PBE", "program": "VASP 6.6.1", "in_general": "The crystal is relaxed with density functional theory in VASP, a plane-wave PAW code, using PBE, a GGA functional, with spin. DFT starts from a learned potential's guess (PET-MAD or PET-OMat) where that lies near the starting structure, and from the starting structure too where the guess goes far. A few collinear magnetic orders are tried wherever a moment survives, and the relaxation keeps the starting symmetry unless such an order lowers it. All this is at 0 K, for perfectly ordered crystals, without zero-point energy, spin–orbit coupling, a Hubbard U or long-range dispersion forces. VASP gives the energies, forces and stresses, and our own optimiser moves the atoms and the cell, with the stress corrected for the finite cutoff."}, "caution": "Some of these results are doubtful; see the notes after them.", "values": {"volume_Å3_per_atom": 12.45, "density_g_per_cm3": 5.92, "formation_energy_eV_per_atom": -2.0, "band_gap_eV": 1.95, "least_direct_gap_eV": 2.07, "magnetic_order": "ferromagnetic", "net_spin_moment_μB_per_formula_unit": 7.0, "largest_atomic_spin_moment_μB": 6.78}, "structure": {"cell": {"a": 8.023, "b": 15.921, "c": 3.566, "beta": 100.34}, "sites": [["Gd", "2a", 0.0034, 0, -0.0011], ["Cd", "4b", 0.1448, 0.3875, 0.3329], ["Cd", "4b", 0.2679, 0.1835, 0.6417], ["B", "2a", 0.3747, 0, 0.7065], ["B", "4b", 0.4564, 0.3029, 0.0892], ["O", "2a", 0.2006, 0, 0.5928], ["O", "2a", 0.8249, 0, 0.4235], ["O", "4b", 0.0939, 0.1435, 0.08], ["O", "4b", 0.2969, 0.3244, 0.8929], ["O", "4b", 0.4608, 0.0759, 0.763], ["O", "4b", 0.4775, 0.2308, 0.3063]], "relaxed_in": "PBE", "starting_structure": "a measured one from the Crystallography Open Database", "before_relaxation": {"space_group": "Cm", "cell": {"a": 7.992, "b": 15.777, "c": 3.494, "beta": 100.22}, "sites": [["Gd", "2a", 0, 0, 0], ["Cd", "4b", 0.1487, 0.3878, 0.3389], ["Cd", "4b", 0.2664, 0.1782, 0.6449], ["B", "2a", 0.3818, 0, 0.7086], ["B", "4b", 0.4558, 0.3014, 0.0906], ["O", "2a", 0.2108, 0, 0.5966], ["O", "2a", 0.8248, 0, 0.4146], ["O", "4b", 0.094, 0.1472, 0.0786], ["O", "4b", 0.2939, 0.3209, 0.8846], ["O", "4b", 0.4627, 0.0771, 0.7616], ["O", "4b", 0.4752, 0.2303, 0.2996]]}}, "measured": ["Measured at an unlisted temperature: a = 7.992 Å, b = 15.777 Å, c = 3.494 Å and β = 100.22° (Zou et al., Journal of Materials Chemistry, 2012; COD 7208618). The relaxed volume is 3.4% larger. In the measured cell, the relaxed fractional coordinates put every atom within 0.09 Å of its measured place."], "notes_on_the_results": {"notes": ["Relaxed GdCd₄O(BO₃)₃: space group Cm, 18 atoms in the primitive cell, 12.45 Å³ per atom, 5.92 g/cm³", "Neighbours: Gd has 6 O at 2.26 to 2.41 Å [GdO₆ octahedron, angles 76 to 104°; 2 more O at 3.24 Å]. Cd1 has 6 O at 2.29 to 2.38 Å [CdO₆ octahedron, angles 79 to 102°]. Cd2 has 7 O (5 at 2.30 to 2.41 and 2 at 2.75 to 2.78 Å) [1 more O at 2.97 Å]. B1 and B2 have 3 O at 1.38 to 1.40 Å. O1 has 1 B at 1.38 Å and 2 Gd at 2.33 and 2.41 Å. O2 has 2 Gd at 2.26 and 2.28 Å and 2 Cd at 2.29 Å. O3 has 1 B at 1.40 Å, 2 Cd at 2.32 and 2.36 Å and 1 Gd at 2.40 Å. O4 and O5 have 1 B at 1.39 Å and 3 Cd at 2.30 to 2.41 Å. O6 has 1 B at 1.38 Å and 4 Cd (2 at 2.30 to 2.36 and 2 at 2.75 to 2.78 Å). The shortest Cd–B distance is 2.75 Å, Cd–Cd 3.51 Å, Gd–Gd 3.57 Å and Gd–Cd 3.76 Å.", "Formation energy: −2.000 eV per atom, from hcp Gd (space group P6_3/mmc, antiferromagnetic in PBE, unlike the real metal), hcp Cd (space group P6_3/mmc), α-rhombohedral B (space group R-3m) and O₂ molecules.", "Magnetism: undecided, since the lowest states are too close to rank with confidence. One has opposed spins and no net moment, and the results here are for another, which is ferromagnetic, with a net moment of 7.00 μB per formula unit (μ₀M = 0.364 T). The moments within atomic spheres, whose radii are about 0.4 of each atom's shortest bond and so grow with it, are Gd 6.78 μB.", "No state is clearly lower than this one, of those found from seven collinear starts. On the structure relaxed from parallel spins, rougher runs with fewer k-points give the states these energies in meV per Gd, by the share of Gd–Gd pairs that are opposed: half at 3.57 Å, all at 8.02 Å and half at 8.91 Å, −6.1; all at 3.57 Å, all at 8.02 Å and half at 8.91 Å, −4.4; all at 3.57 Å, none at 8.02 Å and none at 8.91 Å, −4.0; all at 3.57 Å, none at 8.02 Å and all at 8.91 Å, −2.9; parallel, 0. With the full k-points, and relaxed only where that promised a gain, the best other state lies 3.8 meV per Gd lower. That is within these runs' error, and here parallel spins are shown. The list leaves out further states, from −1.8 up.", "By our own fit to the orders' energies, the Gd–Gd pairs at 3.57 Å favour opposed spins, yet this order has them parallel. So a non-collinear order, which this search leaves out, is likely to be lower.", "Band gap (PBE): 1.95 eV, indirect, from the zone-boundary point k = (0, 1, 0) to Γ. Both edges belong to the majority spin. The least direct gap within one spin is 2.07 eV, at Γ. Here k is in the reciprocal axes of the conventional cell."]}, "run_times": {"this_calculation": ["VASP, PBE single point, 16 runs (spin-polarised): from 50 s (18 atoms, 20 k-points, light settings) to 57 min (72 atoms, 36 k-points) on 32 vCPUs (AMD EPYC), summing to 2.6 h.", "The learned potential PET-OMat, finite-difference Hessian to precondition DFT's relaxation (18 atoms): 11 s on 4 vCPUs (AMD EPYC).", "VASP, PBE relaxation (18 atoms, 24 k-points, spin-polarised, 4 steps): 4.3 min on 32 vCPUs (AMD EPYC).", "VASP, PBE single point with band energies (18 atoms, 144 k-points, bands at 132 k-points, spin-polarised): 8.7 min on 32 vCPUs (AMD EPYC).", "Together these used 91 vCPU-hours."]}}